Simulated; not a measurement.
{"formula": "Yb5Ir3", "space_group": "P4/ncc", "property": "magnetic ground state among collinear orders", "method": {"name": "r²SCAN", "program": "dft", "known_error": "On compounds of Ce, Yb and the actinides in our tests, it told rightly whether a magnet has a net moment or is an antiferromagnet in 29 of 41, and gave moments to 30 of 43 that have no magnetic order. Its competing phases and elements may have used any of our builds. Put on one zero, their energies agreed within 0.13 meV per atom in nine of ten, but about one magnetic run in fifty ended in another state."}, "notes": ["The moments are spins alone, and a site's is that within a sphere whose radius is about 0.4 of its atom's shortest bond.", "A label such as Yb1 counts that element's sites, in the structure's order.", "The values with spin–orbit coupling rest on a further run, with no atom moved and the spins started along c. All the others leave it out.", "r²SCAN binds trivalent Yb too weakly, by about 0.6 eV for each Yb atom beyond its usual error, and divalent YbCl₂ by 0.4, in our tests against measurement. It also puts Yb's filled 4f levels too high, which narrows the gap of a compound of divalent Yb or closes it.", "r²SCAN can give a metal moments that are too large, or that the real one lacks, and can choose the wrong order."], "caution": "Some of these results are doubtful; see the notes after them.", "structure": {"origin_choice": 2, "cell": {"a": 10.768, "c": 6.216}, "sites": [["Yb", "4b", 0.75, 0.25, 0], ["Yb", "16g", 0.0405, 0.1645, 0.132], ["Ir", "4c", 0.25, 0.25, 0.3841], ["Ir", "8f", 0.0959, 0.9041, 0.25]], "relaxed_in": "r²SCAN", "starting_structure": "a calculated one from the Materials Project"}, "values": {"magnetic_order": "antiferromagnetic", "kind_of_order_is_decided_in_this_method": false, "net_moment_μB_per_formula_unit": 0.0, "site_moments_μB": {"Yb1": [0.41, -0.41], "Yb2": [0.42, -0.42]}, "with_spin_orbit": {"sizes_of_spin_moments_μB": {"Yb": 0.29}}, "without_it_on_the_same_k_points": {"sizes_of_spin_moments_μB": {"Yb": 0.42}}, "list_of_orders": [{"order": "the ground state's order (spins opposed in none of the Yb1–Yb1 pairs at 3.11 Å, all of the Yb1–Yb2 pairs at 3.36 Å and 2/3 of the Yb2–Yb2 pairs at 3.45 Å)", "energy_meV_per_magnetic_atom": -0.9}, {"order": "spins opposed in all of the Yb1–Yb1 pairs at 3.11 Å, half of the Yb1–Yb2 pairs at 3.36 Å and none of the Yb2–Yb2 pairs at 3.45 Å", "energy_meV_per_magnetic_atom": -0.5}, {"order": "spins opposed in none of the Yb1–Yb1 pairs at 3.11 Å, half of the Yb1–Yb2 pairs at 3.36 Å and none of the Yb2–Yb2 pairs at 3.45 Å", "energy_meV_per_magnetic_atom": -0.5}, {"order": "parallel spins", "energy_meV_per_magnetic_atom": 0}]}, "ground_state": {"method": "r²SCAN", "program": "dft", "energy_above_hull_meV_per_atom": 0}, "notes_on_the_results": {"notes": ["By their coarse meshes of k-points, the list's energies can be several meV off.", "Learned potentials relaxed some other structures of this formula and put them higher, and DFT didn't calculate them, so one may still be lower.", "The magnetic order is undecided, since the lowest states are too close to rank with confidence. One of them has a net moment of 0.4 μB per formula unit, and the values are for another. Spins are parallel out to 3.11 Å, and opposed in all of the Yb1–Yb2 pairs at 3.36 Å and in 2/3 of the Yb2–Yb2 pairs at 3.45 Å.", "This is the lowest state found from 80 collinear starts. The list's distances and energies, per Yb, are from rougher runs with fewer k-points, on the structure relaxed from parallel spins. With the full k-points, and relaxed only where that promised a gain, this state lies 0.7 meV per Yb below parallel spins. Relaxing this order promised next to no gain, so its structure is the one to which the parallel start relaxed. The list leaves out further states, from −0.4 up.", "Spin–orbit coupling takes the ground state's density of states at the Fermi level from 2.55 to 3.56 per eV per atom. So large a change may come from a sharp peak, and is then unreliable."]}}